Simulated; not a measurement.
{"formula": "Cu2Fe2Ge4O13", "space_group": "P2_1/m", "property": "effective masses", "method": {"name": "r²SCAN+U without spin–orbit coupling or phonons, as the bare bands' conductivity masses, averaged over each edge's carriers at 300 K", "program": "The DFT code and BoltzTraP2 26.3.1"}, "notes": ["A carrier's mass is the harmonic mean over directions.", "The distance to the next band is the least at one k-point, among the states within 0.1 eV of the edge.", "The moments are held in their order, which a real crystal may have lost at 300 K. Another order, even of nearly the same energy, can halve or double a heavy mass.", "Values are capped at 50 mₑ. A heavier mass is only rough, and the interpolation's noise can make it far too light.", "These masses can depend strongly on the U, and with the same U two codes differed by a quarter in one of our tests. Real carriers in such a crystal may hop as small polarons, which are left out.", "The remaining notes are on the crystal's structure and ground state.", "r²SCAN binds monovalent Cu in oxides too weakly against divalent Cu and the metal, by about 0.1 eV for each Cu atom in our test against measurement. So it makes Cu₂O unstable against CuO and Cu, though the real one is stable.", "r²SCAN+U can choose the wrong magnetic order, or give one to a crystal that really has none."], "caution": "Some of these results are doubtful; see the notes after them.", "structure": {"cell": {"a": 4.882, "b": 8.542, "c": 12.124, "beta": 96.1}, "sites": [["Cu", "4f", 0.0434, 0.0032, 0.1259], ["Fe", "4f", 0.0474, 0.5617, 0.3759], ["Ge", "2e", 0.3939, 0.25, 0.4882], ["Ge", "2e", 0.5078, 0.25, 0.7608], ["Ge", "2e", 0.598, 0.25, 0.0053], ["Ge", "2e", 0.6655, 0.25, 0.2524], ["O", "2e", 0.2072, 0.25, 0.6684], ["O", "2e", 0.3569, 0.25, 0.8878], ["O", "2e", 0.4305, 0.25, 0.347], ["O", "2e", 0.4376, 0.25, 0.1278], ["O", "2e", 0.7193, 0.25, 0.5651], ["O", "4f", 0.1317, 0.5797, 0.743], ["O", "4f", 0.2005, 0.5815, 0.997], ["O", "4f", 0.2081, 0.0748, 0.4966], ["O", "4f", 0.2839, 0.5836, 0.2471]], "relaxed_in": "r²SCAN+U (U = 2.5 eV on Fe)", "starting_structure": "a measured one from the Crystallography Open Database"}, "values": {"electron_mass_mₑ": "over 50", "electron_masses_by_direction_mₑ": {"along b": 46, "at 6° from the normal to the ab plane": "over 50", "at 6° from a": "over 50"}, "electron_density_of_states_mass_mₑ": 23, "effective_density_of_conduction_states_at_300_K_per_cm3": 2.7e+21, "distance_to_the_next_conduction_band_of_its_spin_eV": 0.0, "hole_mass_mₑ": 16, "hole_masses_by_direction_mₑ": {"along a": 9.5, "along b": 13, "normal to the ab plane": "over 50"}, "hole_density_of_states_mass_mₑ": 11, "effective_density_of_valence_states_at_300_K_per_cm3": 8.6e+20, "distance_to_the_next_valence_band_of_its_spin_eV": 0.0}, "ground_state": {"method": "r²SCAN+U", "program": "dft", "energy_above_hull_meV_per_atom": 35, "magnetic_order": "antiferromagnetic"}, "notes_on_the_results": {"notes": ["Electrons: 46.4 mₑ along b, 97 at 6° from the normal to the ab plane and 200 at 6° from a, with a harmonic mean of 81. Their density-of-states mass, with all bands and valleys, is 22.8 mₑ. At the edge's own wavevector, the next band of its spin lies 0.03 eV higher. Among the states within 0.1 eV of the edge, that vertical distance falls to zero.", "Holes: 9.51 mₑ along a, 12.7 along b and 360 normal to the ab plane, with a harmonic mean of 16.1. Their density-of-states mass, with all bands and valleys, is 10.6 mₑ. At the edge's own wavevector, the next band of its spin lies 0.11 eV lower. Among the states within 0.1 eV of the edge, that vertical distance falls to zero.", "The gap of these bands, 1.96 eV, is well under HSE06's, 3.74, but HSE06 can overstate the gaps of such compounds, so either may be the nearer.", "The magnetic cell is twice as large as the crystal's primitive cell. That folds the bands, so the next band can be the same one, brought from another wavevector.", "A check of the slopes at some points suggests that the interpolation makes the electrons about 11% too heavy.", "The remaining notes are on the crystal's structure and ground state.", "The crystal has moments on Cu, which has no U, and in our tests on such compounds the gap in r²SCAN+U was typically a third of HSE06's."], "on_the_method": {"known_error": "We have no test on magnets or on bands as narrow as its electrons' and holes', whose masses depend strongly on the functional and the U, and whose real carriers often hop as small polarons."}}, "run_times": {"this_property": ["r²SCAN+U single point with band energies, 9 runs (84 atoms, 48 k-points, spin-polarised): from 2.2 min (bands at 22 k-points) to 6.7 min (bands at 108 k-points) on 16 vCPUs (AMD EPYC), summing to 45 min.", "BoltzTraP2, band interpolation and Boltzmann transport (84 atoms, 56 bands, 139 irreducible k-points): 10 s on 4 vCPUs (AMD EPYC).", "Together these used 12 vCPU-hours."]}}